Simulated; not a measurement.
{"material": "In₀.₀₆₂₅Al₀.₉₃₇₅N/In₀.₃₁₂₅Al₀.₆₈₇₅N on GaN(0001)", "family": "junctions of wurtzite nitrides and oxides", "design": {"substrate": "GaN", "face": "0001", "first": "In0.0625Al0.9375N", "second": "In0.3125Al0.6875N"}, "junction": "In₀.₀₆₂₅Al₀.₉₃₇₅N/In₀.₃₁₂₅Al₀.₆₈₇₅N on GaN(0001)", "substrate": "GaN", "face": "0001", "method": "VASP 6.6.1, with our DFT code for larger cells. Each layer is strained to the substrate's lattice and relaxed in r²SCAN+rVV10. Its band edges are HSE06's, plus the shift that spin–orbit coupling gives the valence edge in r²SCAN. A superlattice of the two, relaxed in r²SCAN, lines them up. An alloy's conduction edge is the centre of its lowest unfolded valley. For the second layer, our DFT code then relaxed the small cell and several random ones of 256 atoms in r²SCAN+rVV10, under the same strain, and calculated their levels in HSE06. The random cells' mean edges take the place of the small cell's. They are lined up with that cell by the mean potential at their atoms. The two programs' energies are matched at the small cell's highest filled and lowest empty levels, and our DFT code's unfolded weights are scaled to match VASP's in the small cell. The superlattice, the spin–orbit shift and the structures that are shown are the small cell's.", "check_against_measurements": {"summary": "Against ten measured wurtzite junctions, all with GaN or ZnO as one side, changes in the barrier for holes were worse than predicting none. That comes from ScAlN on GaN, which missed a second-hand value (Jin et al., 2020, as quoted by Lonergan et al., 2026) by 0.79 eV. Our DFT code gives the same barrier within 0.01, and the cause is unchecked. Scandium was left out of these rules after that was seen. The other nine missed by 0.07 on average, where their measured barriers average only 0.11 and none is over 0.25, so they miss the bar too. Of four barriers for electrons, two came out at about half the measured value, and one at over twice it. Larger barriers are unchecked, and the gaps weren't scored.", "properties": {"barrier for electrons": {"bar": "missed, with only four measured junctions against the six needed, which were 0.18 eV off on barriers that average 0.33", "least_change_taken_as_resolved": "0.35 eV"}, "barrier for holes": {"bar": "missed, with an error in a change of 0.25 eV, or 0.09 without one junction with scandium, where predicting no change has 0.17 and the bar is half of that", "least_change_taken_as_resolved": "0.35 eV"}}, "failed": {"barrier for holes, counting one junction with scandium, which was then left out of the family": "an error in a change of 0.25 eV, against a bar of 0.09 and 0.17 for predicting no change"}}, "limits": "The atoms are at rest and the interfaces abrupt. Each layer is taken as coherent and uniform, whether or not it could be grown so. This method's gaps are mostly too small, by up to about 0.3 eV in cubic III–V compounds, 0.5 in cubic II–VI ones and 0.9 in ZnO, so it can close a narrow gap that is really open. On this polar face the layers' polarisation gives them fields. The barriers are the steps at the interfaces, without those. In the second layer, the small cell lines indium up in a chain, which tends to lift and split its top valence levels. That is why the edges are from larger cells. The splitting and the structures that are shown, the superlattice's too, have the chain, and aren't the random alloy's. The random cells' standard errors are only from the scatter between them, and their edges aren't known to have converged with their size. In the second layer, the highest level of some random cells is a tail state with little of Γ's weight, and their band itself lies lower. The alloy of the first layer has only its small cell. An alloy's small cell can split its top valence bands without any strain, which lifts its valence edge. The small cell also mixes the valleys, so the conduction edge can lie 0.3 eV or more above the cell's lowest level, and is then uncertain by about 0.1. The line-up is the mean over two cuts of the alloy's cell, of which the first is shown. The check against measurements was made without the larger cells, so it doesn't test that step.", "definition": "A barrier is the step in energy that a carrier meets in passing from the first layer into the second, as the mean of the superlattice's two interfaces. For electrons it is the second layer's conduction edge less the first's, and for holes the first layer's valence edge less the second's.", "barriers_eV": {"HSE06": {"electrons": -1.222, "holes": -0.294}, "HSE06 with spin–orbit coupling": {"electrons": -1.222, "holes": -0.291}}, "alignment_as_calculated": "of type I, with both carriers in the second layer, though its smaller barrier is near enough to zero for the method's error to change the type", "fields_along_0001_in_the_superlattices_layers_MV_per_cm": [6.4, -4.9], "first_layer": {"material": "In0.0625Al0.9375N", "cell": "one special quasirandom structure of 32 atoms", "unstrained_a_by_Vegards_law_A": 3.129, "mean_strain_in_plane_percent": 1.69, "strain_along_growth_axis_percent": -0.89, "mean_tensile_stress_in_plane_GPa": 7.5, "mean_bond_lengths_A": {"Al–N": 1.911, "In–N": 2.098}, "band_gap_eV": {"HSE06": 4.718, "HSE06 with spin–orbit coupling": 4.718}, "HSE06_valleys_above_conduction_edge_eV": {"Γ": [0.0], "U": [1.27, 1.27, 1.27], "K": [1.58], "M": [1.94, 1.94, 1.94]}, "r2SCAN_splitting_of_top_two_valence_bands_by_strain_and_the_cells_low_symmetry_eV": 0.14, "structure_before_relaxing": {"cell_A": [[6.364, 0.0, 0.0], [-3.182, 5.511, 0.0], [0.0, 0.0, 9.933]], "symbols": ["In", "N", "Al", "N", "Al", "N", "Al", "N", "Al", "N", "Al", "N", "Al", "N", "Al", "N", "Al", "N", "Al", "N", "Al", "N", "Al", "N", "Al", "N", "Al", "N", "Al", "N", "Al", "N"], "positions_A": [[0.0, 1.837, 1.242], [0.0, 1.837, 3.104], [1.591, 0.919, 3.725], [1.591, 0.919, 0.621], [0.0, 1.837, 6.208], [0.0, 1.837, 8.071], [1.591, 0.919, 8.692], [1.591, 0.919, 5.588], [-1.591, 4.593, 1.242], [-1.591, 4.593, 3.104], [0.0, 3.674, 3.725], [0.0, 3.674, 0.621], [-1.591, 4.593, 6.208], [-1.591, 4.593, 8.071], [0.0, 3.674, 8.692], [0.0, 3.674, 5.588], [3.182, 1.837, 1.242], [3.182, 1.837, 3.104], [4.773, 0.919, 3.725], [4.773, 0.919, 0.621], [3.182, 1.837, 6.208], [3.182, 1.837, 8.071], [4.773, 0.919, 8.692], [4.773, 0.919, 5.588], [1.591, 4.593, 1.242], [1.591, 4.593, 3.104], [3.182, 3.674, 3.725], [3.182, 3.674, 0.621], [1.591, 4.593, 6.208], [1.591, 4.593, 8.071], [3.182, 3.674, 8.692], [3.182, 3.674, 5.588]]}, "structure_after_relaxing": {"cell_A": [[6.364, 0.0, 0.0], [-3.182, 5.511, 0.0], [0.0, 0.0, 9.945]], "symbols": ["In", "N", "Al", "N", "Al", "N", "Al", "N", "Al", "N", "Al", "N", "Al", "N", "Al", "N", "Al", "N", "Al", "N", "Al", "N", "Al", "N", "Al", "N", "Al", "N", "Al", "N", "Al", "N"], "positions_A": [[-0.0, 1.837, 1.216], [-0.0, 1.837, 3.35], [1.608, 0.909, 3.757], [1.719, 0.845, 0.572], [-0.0, 1.837, 6.182], [-0.0, 1.837, 8.109], [1.61, 0.907, 8.631], [1.604, 0.911, 5.653], [-1.579, 4.6, 1.208], [-1.586, 4.596, 3.134], [-0.0, 3.694, 3.757], [0.0, 3.822, 0.572], [-1.6, 4.588, 6.194], [-1.604, 4.585, 8.084], [0.0, 3.697, 8.631], [-0.0, 3.689, 5.653], [3.182, 1.823, 1.208], [3.182, 1.831, 3.134], [4.756, 0.909, 3.757], [4.645, 0.845, 0.572], [3.182, 1.847, 6.194], [3.182, 1.853, 8.084], [4.754, 0.907, 8.631], [4.76, 0.911, 5.653], [1.579, 4.6, 1.208], [1.586, 4.596, 3.134], [3.182, 3.674, 3.692], [3.182, 3.674, 0.655], [1.6, 4.588, 6.194], [1.604, 4.585, 8.084], [3.182, 3.674, 8.674], [3.182, 3.674, 5.6]]}}, "second_layer": {"material": "In0.3125Al0.6875N", "cell": "one special quasirandom structure of 32 atoms, and 12 random cells of 256 for its edges", "unstrained_a_by_Vegards_law_A": 3.24, "mean_strain_in_plane_percent": -1.79, "strain_along_growth_axis_percent": 1.56, "mean_tensile_stress_in_plane_GPa": -6.6, "mean_bond_lengths_A": {"Al–N": 1.904, "In–N": 2.098}, "band_gap_eV": {"HSE06": 3.202, "HSE06 with spin–orbit coupling": 3.204}, "standard_errors_of_the_random_cells_mean_eV": {"valence_edge": 0.03, "conduction_edge": 0.014, "gap": 0.041}, "small_cells_HSE06_valleys_above_its_own_conduction_edge_eV": {"Γ": [0.0], "U": [1.99, 1.97, 1.98], "K": [2.48], "M": [2.93, 2.83, 2.87]}, "small_cells_r2SCAN_splitting_of_top_two_valence_bands_by_strain_and_its_low_symmetry_eV": 0.048, "small_cells_own_highest_level_above_the_valence_edge_eV": 0.285, "structure_before_relaxing": {"cell_A": [[6.364, 0.0, 0.0], [-3.182, 5.511, 0.0], [0.0, 0.0, 10.517]], "symbols": ["In", "N", "Al", "N", "In", "N", "Al", "N", "In", "N", "Al", "N", "Al", "N", "Al", "N", "Al", "N", "In", "N", "Al", "N", "Al", "N", "In", "N", "Al", "N", "Al", "N", "Al", "N"], "positions_A": [[0.0, 1.837, 1.315], [0.0, 1.837, 3.287], [1.591, 0.919, 3.944], [1.591, 0.919, 0.657], [0.0, 1.837, 6.573], [0.0, 1.837, 8.545], [1.591, 0.919, 9.203], [1.591, 0.919, 5.916], [-1.591, 4.593, 1.315], [-1.591, 4.593, 3.287], [0.0, 3.674, 3.944], [0.0, 3.674, 0.657], [-1.591, 4.593, 6.573], [-1.591, 4.593, 8.545], [0.0, 3.674, 9.203], [0.0, 3.674, 5.916], [3.182, 1.837, 1.315], [3.182, 1.837, 3.287], [4.773, 0.919, 3.944], [4.773, 0.919, 0.657], [3.182, 1.837, 6.573], [3.182, 1.837, 8.545], [4.773, 0.919, 9.203], [4.773, 0.919, 5.916], [1.591, 4.593, 1.315], [1.591, 4.593, 3.287], [3.182, 3.674, 3.944], [3.182, 3.674, 0.657], [1.591, 4.593, 6.573], [1.591, 4.593, 8.545], [3.182, 3.674, 9.203], [3.182, 3.674, 5.916]]}, "structure_after_relaxing": {"cell_A": [[6.364, 0.0, 0.0], [-3.182, 5.511, 0.0], [0.0, 0.0, 10.566]], "symbols": ["In", "N", "Al", "N", "In", "N", "Al", "N", "In", "N", "Al", "N", "Al", "N", "Al", "N", "Al", "N", "In", "N", "Al", "N", "Al", "N", "In", "N", "Al", "N", "Al", "N", "Al", "N"], "positions_A": [[0.009, 1.85, 1.301], [0.125, 1.922, 3.47], [1.629, 0.939, 4.003], [1.72, 0.966, 0.509], [0.05, 1.833, 6.659], [-0.001, 1.821, 8.774], [1.614, 0.907, 9.206], [1.754, 0.856, 5.891], [-1.614, 4.586, 1.371], [-1.599, 4.587, 3.526], [0.012, 3.693, 4.078], [-0.025, 3.708, 0.419], [-1.575, 4.604, 6.581], [-1.602, 4.602, 8.51], [-0.013, 3.692, 9.158], [0.016, 3.816, 5.956], [3.161, 1.853, 1.224], [3.048, 1.931, 3.179], [4.719, 0.939, 4.03], [4.633, 0.986, 0.528], [3.177, 1.831, 6.654], [3.162, 1.834, 8.541], [4.733, 0.914, 9.197], [4.655, 0.846, 6.135], [1.605, 4.571, 1.31], [1.595, 4.445, 3.44], [3.168, 3.646, 4.045], [3.195, 3.531, 0.451], [1.594, 4.579, 6.652], [1.594, 4.582, 8.562], [3.185, 3.658, 9.139], [3.186, 3.655, 5.988]]}}, "superlattice_before_relaxing": {"cell_A": [[6.364, 0.0, 0.0], [-3.182, 5.511, 0.0], [0.0, 0.0, 30.766]], "symbols": ["In", "N", "Al", "N", "Al", "N", "Al", "N", "Al", "N", "Al", "N", "Al", "N", "Al", "N", "Al", "N", "Al", "N", "Al", "N", "Al", "N", "Al", "N", "Al", "N", "Al", "N", "Al", "N", "In", "N", "Al", "N", "Al", "N", "Al", "N", "Al", "N", "Al", "N", "Al", "N", "Al", "N", "In", "N", "Al", "N", "In", "N", "Al", "N", "In", "N", "Al", "N", "Al", "N", "Al", "N", "Al", "N", "In", "N", "Al", "N", "Al", "N", "In", "N", "Al", "N", "Al", "N", "Al", "N", "In", "N", "Al", "N", "In", "N", "Al", "N", "Al", "N", "In", "N", "In", "N", "Al", "N"], "positions_A": [[-0.0, 1.837, 1.216], [-0.0, 1.837, 3.35], [1.608, 0.909, 3.757], [1.719, 0.845, 0.572], [-0.0, 1.837, 6.182], [-0.0, 1.837, 8.109], [1.61, 0.907, 8.631], [1.604, 0.911, 5.653], [-1.579, 4.6, 1.208], [-1.586, 4.596, 3.134], [-0.0, 3.694, 3.757], [-0.0, 3.822, 0.572], [-1.6, 4.588, 6.194], [-1.604, 4.585, 8.084], [-0.0, 3.697, 8.631], [-0.0, 3.689, 5.653], [3.182, 1.823, 1.208], [3.182, 1.831, 3.134], [4.756, 0.909, 3.757], [4.645, 0.845, 0.572], [3.182, 1.847, 6.194], [3.182, 1.853, 8.084], [4.754, 0.907, 8.631], [4.76, 0.911, 5.653], [1.579, 4.6, 1.208], [1.586, 4.596, 3.134], [3.182, 3.674, 3.692], [3.182, 3.674, 0.655], [1.6, 4.588, 6.194], [1.604, 4.585, 8.084], [3.182, 3.674, 8.674], [3.182, 3.674, 5.6], [-0.0, 1.837, 11.161], [-0.0, 1.837, 13.295], [1.608, 0.909, 13.702], [1.719, 0.845, 10.517], [-1.579, 4.6, 11.153], [-1.586, 4.596, 13.079], [-0.0, 3.694, 13.702], [-0.0, 3.822, 10.517], [3.182, 1.823, 11.153], [3.182, 1.831, 13.079], [4.756, 0.909, 13.702], [4.645, 0.845, 10.517], [1.579, 4.6, 11.153], [1.586, 4.596, 13.079], [3.182, 3.674, 13.637], [3.182, 3.674, 10.6], [0.009, 1.85, 16.219], [0.125, 1.922, 18.387], [1.629, 0.939, 18.921], [1.72, 0.966, 15.427], [0.05, 1.833, 21.577], [-0.001, 1.821, 23.691], [1.614, 0.907, 24.124], [1.754, 0.856, 20.809], [-1.614, 4.586, 16.289], [-1.599, 4.587, 18.444], [0.012, 3.693, 18.996], [-0.025, 3.708, 15.336], [-1.575, 4.604, 21.498], [-1.602, 4.602, 23.427], [-0.013, 3.692, 24.075], [0.016, 3.816, 20.873], [3.161, 1.853, 16.142], [3.048, 1.931, 18.097], [4.719, 0.939, 18.947], [4.633, 0.986, 15.445], [3.177, 1.831, 21.572], [3.162, 1.834, 23.458], [4.733, 0.914, 24.114], [4.655, 0.846, 21.053], [1.605, 4.571, 16.228], [1.595, 4.445, 18.358], [3.168, 3.646, 18.963], [3.195, 3.531, 15.369], [1.594, 4.579, 21.569], [1.594, 4.582, 23.48], [3.185, 3.658, 24.057], [3.186, 3.655, 20.905], [0.009, 1.85, 26.784], [0.125, 1.922, 28.953], [1.629, 0.939, 29.486], [1.72, 0.966, 25.993], [-1.614, 4.586, 26.855], [-1.599, 4.587, 29.01], [0.012, 3.693, 29.562], [-0.025, 3.708, 25.902], [3.161, 1.853, 26.707], [3.048, 1.931, 28.663], [4.719, 0.939, 29.513], [4.633, 0.986, 26.011], [1.605, 4.571, 26.793], [1.595, 4.445, 28.923], [3.168, 3.646, 29.529], [3.195, 3.531, 25.935]]}, "superlattice_after_relaxing": {"cell_A": [[6.364, 0.0, 0.0], [-3.182, 5.511, 0.0], [0.0, 0.0, 30.766]], "symbols": ["In", "N", "Al", "N", "Al", "N", "Al", "N", "Al", "N", "Al", "N", "Al", "N", "Al", "N", "Al", "N", "Al", "N", "Al", "N", "Al", "N", "Al", "N", "Al", "N", "Al", "N", "Al", "N", "In", "N", "Al", "N", "Al", "N", "Al", "N", "Al", "N", "Al", "N", "Al", "N", "Al", "N", "In", "N", "Al", "N", "In", "N", "Al", "N", "In", "N", "Al", "N", "Al", "N", "Al", "N", "Al", "N", "In", "N", "Al", "N", "Al", "N", "In", "N", "Al", "N", "Al", "N", "Al", "N", "In", "N", "Al", "N", "In", "N", "Al", "N", "Al", "N", "In", "N", "In", "N", "Al", "N"], "positions_A": [[0.054, 1.849, 1.254], [0.003, 1.837, 3.364], [1.599, 0.905, 3.786], [1.76, 0.861, 0.537], [-0.007, 1.834, 6.183], [-0.005, 1.834, 8.085], [1.606, 0.903, 8.61], [1.599, 0.904, 5.657], [-1.57, 4.608, 1.199], [-1.592, 4.6, 3.12], [-0.007, 3.691, 3.772], [0.015, 3.829, 0.585], [-1.601, 4.584, 6.204], [-1.606, 4.578, 8.069], [-0.002, 3.691, 8.624], [-0.008, 3.687, 5.646], [3.179, 1.838, 1.283], [3.162, 1.839, 3.172], [4.753, 0.904, 3.755], [4.656, 0.854, 0.779], [3.181, 1.842, 6.191], [3.179, 1.848, 8.06], [4.75, 0.901, 8.611], [4.757, 0.907, 5.637], [1.592, 4.581, 1.26], [1.587, 4.576, 3.159], [3.182, 3.677, 3.725], [3.189, 3.659, 0.631], [1.594, 4.586, 6.191], [1.599, 4.579, 8.06], [3.177, 3.67, 8.656], [3.183, 3.675, 5.605], [-0.006, 1.82, 11.135], [-0.006, 1.818, 13.248], [1.62, 0.908, 13.648], [1.714, 0.839, 10.472], [-1.587, 4.597, 11.115], [-1.6, 4.597, 13.017], [-0.01, 3.692, 13.61], [-0.002, 3.812, 10.494], [3.179, 1.815, 11.105], [3.179, 1.824, 12.998], [4.734, 0.917, 13.669], [4.641, 0.836, 10.473], [1.579, 4.598, 11.125], [1.591, 4.6, 13.034], [3.183, 3.653, 13.579], [3.176, 3.669, 10.556], [0.017, 1.849, 16.288], [0.127, 1.925, 18.457], [1.629, 0.939, 18.964], [1.727, 0.97, 15.516], [0.05, 1.835, 21.577], [-0.001, 1.823, 23.693], [1.614, 0.911, 24.106], [1.757, 0.857, 20.847], [-1.616, 4.586, 16.345], [-1.599, 4.589, 18.502], [0.01, 3.697, 19.038], [-0.017, 3.707, 15.433], [-1.575, 4.606, 21.513], [-1.603, 4.606, 23.435], [-0.013, 3.694, 24.055], [0.015, 3.821, 20.912], [3.161, 1.855, 16.224], [3.043, 1.938, 18.167], [4.717, 0.943, 18.977], [4.634, 0.988, 15.558], [3.179, 1.834, 21.584], [3.161, 1.838, 23.465], [4.733, 0.917, 24.094], [4.654, 0.848, 21.084], [1.612, 4.569, 16.299], [1.596, 4.446, 18.426], [3.169, 3.651, 19.009], [3.193, 3.524, 15.456], [1.595, 4.582, 21.58], [1.595, 4.586, 23.487], [3.185, 3.661, 24.039], [3.188, 3.657, 20.943], [0.01, 1.852, 26.734], [0.126, 1.927, 28.907], [1.63, 0.944, 29.418], [1.723, 0.97, 25.972], [-1.616, 4.59, 26.808], [-1.601, 4.593, 28.958], [0.01, 3.702, 29.483], [-0.025, 3.712, 25.88], [3.161, 1.858, 26.67], [3.045, 1.939, 28.618], [4.717, 0.945, 29.435], [4.631, 0.991, 25.992], [1.607, 4.575, 26.745], [1.598, 4.45, 28.874], [3.169, 3.652, 29.462], [3.195, 3.532, 25.913]]}, "run_times": ["r²SCAN+rVV10 relaxation of the 32-atom cell in our DFT code (32 atoms): 37 s on 16 vCPUs (Intel Xeon).", "HSE06 levels of the 32-atom cell in our DFT code (32 atoms): 17 s on 16 vCPUs (AMD EPYC).", "r²SCAN+rVV10 relaxation of a random cell of 256 atoms in our DFT code, 12 runs (256 atoms): 102 to 631 s each on 32 vCPUs (AMD EPYC, Intel Xeon).", "HSE06 levels of a random cell of 256 atoms in our DFT code, 6 runs (256 atoms): 110 to 306 s each on 32 vCPUs (AMD EPYC, Intel Xeon).", "HSE06 levels of a random cell of 256 atoms in our DFT code, 6 runs (256 atoms): 15 to 17 s each on one H100."]}